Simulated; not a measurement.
{"formula": "Li3PuS4", "space_group": "P2/c", "property": "effective masses", "method": {"name": "r²SCAN without spin–orbit coupling or phonons, as the bare bands' conductivity masses, averaged over each edge's carriers at 300 K", "program": "The DFT code and BoltzTraP2 26.3.1", "known_error": "We have no test on magnets or on bands as narrow as its electrons', whose masses depend strongly on the functional, and whose real carriers often hop as small polarons."}, "notes": ["A carrier's mass is the harmonic mean over directions.", "The distance to the next band is the least at one k-point, among the states within 0.1 eV of the edge.", "The masses are averaged over magnetic domains.", "The moments are held in their order, which a real crystal may have lost at 300 K. Another order, even of nearly the same energy, can halve or double a heavy mass.", "The magnetic cell is 4 times as large as the crystal's primitive cell. That folds the bands, so the next band can be the same one, brought from another wavevector.", "In reality an actinide's 5f bands are much changed by spin–orbit coupling and by correlation, which are left out, so the figures for any edge that is made of them are only a rough guide.", "The remaining notes are on the crystal's structure and ground state.", "A partly filled 5f shell has several states in r²SCAN, and a calculation can end in one that is up to 0.1 eV per atom above the lowest, with another gap and another ranking of the magnetic orders.", "r²SCAN puts the filled 5f levels of plutonium too high and the empty ones too low, so the real gap may be much wider than r²SCAN's.", "r²SCAN can choose the wrong magnetic order, or give one to a crystal that really has none."], "caution": "Some of these results are doubtful; see the notes after them.", "structure": {"cell": {"a": 6.478, "b": 7.5, "c": 6.642, "beta": 110.69}, "sites": [["Li", "2e", 0, 0.1099, 0.25], ["Li", "2e", 0, 0.6424, 0.25], ["Li", "2f", 0.5, 0.8836, 0.25], ["Pu", "2f", 0.5, 0.3616, 0.25], ["S", "4g", 0.2468, 0.1266, 0.0152], ["S", "4g", 0.2591, 0.3859, 0.4991]], "relaxed_in": "r²SCAN", "starting_structure": "a calculated one from the Alexandria database"}, "values": {"electron_mass_mₑ": 6.9, "electron_masses_by_direction_mₑ": {"at 6° from the normal to the ab plane": 3.1, "along b": 16, "at 6° from a": 21}, "electron_density_of_states_mass_mₑ": 6.4, "effective_density_of_conduction_states_at_300_K_per_cm3": 4.1e+20, "distance_to_the_next_conduction_band_of_its_spin_eV": 0.0, "hole_mass_mₑ": 1.5, "hole_masses_by_direction_mₑ": {"along b": 0.99, "at 4° from [101]": 1.1, "at 3° from [10−1]": 15}, "hole_density_of_states_mass_mₑ": 3.4, "effective_density_of_valence_states_at_300_K_per_cm3": 1.6e+20, "distance_to_the_next_valence_band_of_its_spin_eV": 0.01}, "ground_state": {"method": "r²SCAN", "program": "dft", "energy_above_hull_meV_per_atom": 88, "magnetic_order": "antiferromagnetic"}, "notes_on_the_results": {"notes": ["The gap of these bands, 0.38 eV, is well under HSE06's, 0.87, so their edges may be other states than the real ones, or have other shapes.", "The remaining notes are on the crystal's structure and ground state.", "The ground state's moments on plutonium are the spins alone, without the orbital moments that spin–orbit coupling brings. The real moments on plutonium, and their order, may be quite different, or they may vanish.", "In its magnetic order, a distortion shifts atoms by up to 0.01 Å, which is averaged out in the structure that is given.", "The ground state's band edges weren't searched for again with spin–orbit coupling, so its gap with that may be too wide."]}, "run_times": {"this_property": ["r²SCAN single point with band energies, with its SCF unconverged, 11 runs (64 atoms, 48 k-points, spin-polarised): from 13 min (bands at 160 k-points) to 39 min (bands at 135 k-points) on 16 vCPUs, summing to 5.0 h.", "r²SCAN single point with band energies, 11 runs (64 atoms, 48 k-points, spin-polarised): from 18 min (bands at 124 k-points) to 34 min (bands at 160 k-points) on 32 vCPUs, summing to 5.0 h.", "BoltzTraP2, band interpolation and Boltzmann transport (64 atoms, 46 bands, 551 irreducible k-points): 31 s on 4 vCPUs (AMD EPYC).", "Together these used 241 vCPU-hours."]}}